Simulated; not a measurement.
{"formula": "AgAsSe2", "space_group": "R-3", "property": "refractive index and optical absorption", "method": {"name": "r²SCAN+rVV10 by independent particles, moved to HSE06's gap, without excitons, local fields, phonons or spin–orbit coupling", "program": "dft", "known_error": "In our tests on 54 crystals with direct gaps over 1.2 eV, it missed the refractive index measured below the gap by 3% on average, while Abbe numbers were about a quarter too high, and absorption near the edge was often only half the measured."}, "notes": ["Local fields, which are strong in a molecule or a molecular ion, would lower the index most along its bonds, and can halve the birefringence.", "The onsets share the error of HSE06's gap. In our tests on 80 compounds of Cu or Ag, HSE06 missed the measured gap by 0.35 eV on average, and was usually too narrow.", "Coordinates of k are in the reciprocal axes of the conventional cell.", "The remaining notes are on the crystal's structure and ground state.", "r²SCAN+rVV10 puts Cu's and Ag's filled d levels too high, so such a compound's gap is typically 0.6 to 1.1 eV too narrow, and can close."], "caution": "Some of these results are doubtful; see the notes after them.", "values": {"refractive_index_at_long_wavelengths": 3.16, "electronic_permittivity": 9.96, "refractive_index_at_589_nm": 3.72, "refractive_index_at_589_nm_by_polarisation": {"across c": 3.9, "along c": 3.32}, "birefringence_at_long_wavelengths": 0.421, "birefringence_at_589_nm": 0.582, "abbe_number": null, "onset_of_direct_absorption_at_1_per_μm_eV": 1.85, "onset_above_band_gap_eV": 0.19, "onset_of_direct_absorption_at_10_per_μm_eV": 2.35, "direct_absorption_at_589_nm_per_μm": 2.9, "efficiency_of_an_ideal_solar_cell_0.5_μm_thick_by_direct_absorption_percent": 23.5}, "structure": {"cell": {"a": 14.504, "c": 9.435}, "sites": [["Ag", "18f", -0.0002, 0.4159, 0.3249], ["As", "18f", 0.0458, 0.1638, 0.3093], ["Se", "18f", 0.0199, 0.4394, 0.829], ["Se", "18f", 0.0441, 0.1625, 0.8199]], "relaxed_in": "r²SCAN+rVV10", "starting_structure": "a calculated one from the Alexandria database"}, "ground_state": {"method": "r²SCAN+rVV10", "program": "dft", "energy_above_hull_meV_per_atom": 0, "magnetic_order": "none"}, "notes_on_the_results": {"notes": ["Every transition is moved up by 0.54 eV, which makes the least direct gap 1.77 eV, as in HSE06. The band gap in HSE06 is 1.66 eV, and without phonons nothing is absorbed between the two.", "The transition across r²SCAN+rVV10's least direct gap, at a point near k = (0.07, 0.9, 0.01), is weak: its Kane energy 2|p|²/m is 0.12 eV, as a mean over polarisations (0.18 across c and 0.00 along c). The first transition at that point whose mean Kane energy is 1 eV or more lies 1.06 eV higher.", "The polarisations' onsets lie close together: their spread, from where one reaches 1 per μm to where all do, is 0.03 eV.", "Up to 9 eV, the mean ε₂, smoothed by 0.1 eV, has a peak of 14 at 3.7 eV.", "Light of 589 nm lies above the direct gap, so the index there is the real part of a complex one, which we haven't tested and which can change fast with the wavelength. The mean index rises by 0.4205 from 656 to 486 nm, for an Abbe number of 6.5, which doesn't count, since the crystal absorbs at or near those wavelengths.", "Sunlight (AM1.5G) offers 23.6 mA/cm² above the band gap of 1.66 eV, of which a film 500 nm thick on a mirror, with no reflection at its front, absorbs 18.8 by direct transitions. With only the radiative loss of a perfect absorber with that gap, a film's efficiency would be 23.5%."]}, "run_times": {"this_property": ["HSE06 single point with band energies (24 atoms, 3×3×3 k-mesh, bands at 7 k-points): 2.0 min on 32 vCPUs (Intel Xeon).", "r²SCAN+rVV10 single point with independent-particle optics (24 atoms, 28 k-points, 304 bands, k·p interpolation between the k-points): 3.2 min on 4 vCPUs (Intel Xeon).", "r²SCAN+rVV10 single point with independent-particle optics (24 atoms, 28 k-points, 1 k-point for the optics, 36 empty bands): 98 s on 4 vCPUs (Intel Xeon).", "Together these used 83 vCPU-minutes."]}}